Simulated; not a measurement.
{"formula": "TaFeRu2", "space_group": "Fm-3m", "property": "surface energy and work function", "of": {"face": "(1 1 0)", "termination": "TaFeRu2, with TaFeRu2 at 2.17 Å beneath it as cut"}, "method": {"name": "r²SCAN on a slab", "program": "dft", "known_error": "In our r²SCAN tests on four faces of Fe and Ni, work functions were 0.25 to 1.0 eV too low, and Fe's mean surface energy matched measurement; other magnets' are untested."}, "notes": ["The slab was started in the crystal's magnetic order, and no other was tried at the face.", "The surface stress is rough: in our test on one face of a metal, it went from 0.8 to 1.9 N/m with the mesh and the thickness.", "The moments are sizes, for each element's outermost atoms, however deep those lie. Each is within a sphere whose radius is about 0.4 of its atom's shortest bond, so a change in that bond at the face changes the value by that alone.", "The cut breaks 15.0 Fe–Ru (2.66 Å), 15.0 Ru–Ru (3.07 Å), 15.0 Ta–Fe (3.07 Å) and 15.0 Ta–Ru (2.66 Å) bonds per nm², for the two new faces together.", "The slab is bare and stoichiometric. A learned potential (PET-OMat) chose its cut and starting positions, from which r²SCAN relaxed it. A reconstruction may have been missed, and no other thickness was tried.", "The values leave out spin–orbit coupling.", "The remaining notes are on the crystal's structure and ground state.", "The magnetic orders were compared without spin–orbit coupling, which is strong on Ru, and can change which is lowest.", "r²SCAN can give a metal moments that are too large, or that the real one lacks, and can choose the wrong order."], "values": {"surface_energy_J_per_m2": 2.8, "work_function_eV": 4.7, "tensile_surface_stress_averaged_over_directions_N_per_m": 3.5, "outer_atoms_move_out_from_slab_middle_A": {"Ta": -0.06, "Fe": 0.05, "Ru": -0.11}, "moment_within_spheres_of_topmost_atoms_μB": {"Fe": 3.42, "Ru": 0.57}, "their_moment_within_spheres_in_the_crystal_μB": {"Fe": 3.48, "Ru": 0.7}}, "structure": {"cell": {"a": 6.149}, "sites": [["Ta", "4a", 0, 0, 0], ["Fe", "4b", 0.5, 0.5, 0.5], ["Ru", "8c", 0.25, 0.25, 0.25]], "relaxed_in": "r²SCAN", "starting_structure": "a calculated one from the Open Quantum Materials Database", "slab": {"atoms": 20, "thickness_A": 10.9, "surface_cell": {"a": 4.35, "b": 6.15, "gamma": 90.0}}}, "ground_state": {"method": "r²SCAN", "program": "dft", "energy_above_hull_meV_per_atom": 0, "magnetic_order": "ferromagnetic"}, "run_times": {"this_property": ["The learned potential PET-OMat, first guess at the structure, which DFT may not use (4 atoms): 7 s on 4 vCPUs (AMD EPYC).", "The learned potential PET-OMat, screening and relaxations of candidate slabs, 3 runs (at most 96 atoms): from 15 s (1 face) to 75 s (8 faces) on 16 vCPUs, summing to 1.9 min.", "r²SCAN relaxation in a fixed cell, 4 runs (spin-polarised, cell with vacuum): from 26 s (20 atoms, 54 k-points, 5 steps) to 72 s (24 atoms, 45 k-points, 6 steps) on 16 vCPUs, summing to 3.0 min.", "r²SCAN single point, 5 runs (spin-polarised): from 24 s (16 atoms, 169 k-points, cell with vacuum) to 2.8 min (24 atoms, 104 k-points, cell with vacuum) on 16 vCPUs, summing to 5.4 min.", "r²SCAN single point, 3 runs (4 atoms, spin-polarised): from 72 s (3,211 k-points) to 2.4 min (3,510 k-points) on 4 vCPUs (Intel Xeon), summing to 5.0 min.", "Together these used 3.1 vCPU-hours.", "These runs were for 4 cuts of its faces together."]}}